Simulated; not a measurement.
{"property": "core-level binding energies and their shifts (XPS)", "surface": "hydroxylated monoclinic ZrO₂(-111), with 4.5 bridging OH per nm²", "species": "MeSH (methanethiol), after a reaction on the surface. It is split into CH3S (bonded to the surface's Zr) and H (bonded to the surface's O). Within the adsorbate 1 S–H bond opened. Within the slab 1 Zr–O bond opened.", "structure_from": "r²SCAN+rVV10 in our DFT code relaxed it, after a search with a learned potential. That search was for the whole adsorbate and met this product on the way, so other products may lie lower, and the barrier to it wasn't calculated. In that functional it lies at -1.03 eV from the clean slab and the free adsorbate.", "series": ["Core levels of the products of the adsorption of H2S and the thiols, RSH, on hydroxylated monoclinic ZrO₂(-111), with 4.5 bridging OH per nm², changing the group R", "Core levels of the products of the adsorption of MeSH on hydroxylated crystalline oxides, changing the oxide"], "slab": "The slab was cut from the bulk crystal, with 3 trilayers, of which the lowest is held. Water was split on it, at places that were sought with the learned potential PET-MAD and ranked in r²SCAN+rVV10. Its back has the same ending, which is held too. Here its cell has 16 H, 78 O, 36 Zr, C and S in all, on 1.33 nm², which makes 0.75 of the added species per nm². Every OH bridges two Zr, whereas half of those on the like face of HfO₂ are terminal, so the two differ in their sites as well as their cation.", "definition": "A binding energy is the energy that takes one electron out of that atom's core shell, with the other electrons relaxed and the nuclei held, as in the main line of an X-ray photoelectron spectrum (XPS). It counts from the clean face's vacuum level, with the substrate's own lines held where they are on the clean face, as spectra are aligned in practice. A measured spectrum counts from the sample's Fermi level, and so lies several eV lower, so it's the distances between the lines here, the substrate's included, that compare with one. A shift is this line less the other, so that a positive one is a higher binding energy. Its initial-state part is the change in the depth of the shell's Kohn–Sham level without a hole, and its final-state part is the rest, which is negative where the hole is better screened. Satellites, multiplets and vibrations are left out.", "method": "Plane-wave PAW DFT in VASP 6.6.1, in r²SCAN, HSE06 and PBEsol, all on that one structure, with a cutoff of 450 eV, real-space projectors, Gaussian smearing of 0.05 eV, the Γ point, and the Coulomb kernel cut off across the vacuum. The PAW files are H, O, Zr_sv, C and S_GW. Each energy is the difference of two self-consistent total energies, with and without the hole (ΔSCF). The hole is spherical and has no spin, and the rest of the core is frozen. The runs have no spin. The electron leaves the slab. Our own classical correction turns the thin slab, with a hole in every cell, into a thick solid with one hole. It treats the hole as a charge in a layered dielectric (after Komsa and Pasquarello, Phys. Rev. Lett. 110, 095505, 2013), whose permittivity is the slab's own answer to a field in r²SCAN. With a hole the bands' fillings are held, with few or no empty bands, so VASP's warnings of too few bands and of their order are expected. The energy is minimised until a step gains under 3 meV, or for at most 16 steps (twice, if those still gain over 30), in PBEsol from the ground state's orbitals, and then in each other functional from the last one's. That aims at the state which grows out of the ground state, though where the hole pulls an empty level down, electrons can drift into it. Charges are Bader's, from critic2, and count the hole's own. They're only a rough guide to a shift, since a hole makes its atom's basin swell, and the border between two atoms of one element moves easily. So a species' gain of Bader electrons overstates what the hole draws from the slab, most of all where its atom is bonded to the surface. A bond here is a distance within about 0.4 Å of the sum of two covalent radii.", "scale": "The calculation gives only differences, so each functional is made to match one measured line of each element, which no shift depends on: S 2p3/2 at 170.2 eV in H2S gas (as given by Jolly, 1980); C 1s at 290.84 eV in CH4 gas (as given by Wang and Chong, 2025); Zr 3d5/2 at 178.8 eV from the Fermi level in zirconium (as given by the X-Ray Data Booklet), with HSE06 made to match r²SCAN on ZrCl4 gas instead; O 1s at 539.9 eV in H2O gas (as given by Ozaki et al., 2016). ", "known_errors": "Our lab check was on OH, water and small molecules on oxides, half of them on TiO₂. r²SCAN missed 14 measured shifts between two lines of one element in one sample by 0.30 eV on average, or 11% of their mean size (HSE06 by 0.31 eV and PBEsol by 0.29 eV), and by 1.1 at most, and had the right sign in 14 of the 14 of 0.2 eV or more. It missed 4 distances between lines of unlike elements by 0.34 eV on average, or 0.16% (HSE06 by 0.26 eV and PBEsol by 0.53 eV), and by 0.5 at most. That met our own marks. It had no case like this one, with such a species on this sort of substrate, so these values' errors may be larger. A transition metal's own line in a compound is less sure: r²SCAN missed 6 measured shifts of Ti, Cr, Fe and Co between gases by 0.45 eV on average, or 18% (HSE06 by 0.30 eV). The scale of Zr is set in a metallic crystal, and carries over to other materials less well. On such scales r²SCAN's binding energies of gases were off from measurements by -0.1 to +0.1 eV for Sn, -1.2 to -0.3 eV for Ti, -1.1 to -0.3 eV for Cr, +0.3 to +0.4 eV for Fe and +0.2 to +0.9 eV for Co (at most 0.3%), and no other element was tested. A distance between such a line and another element's has that error too, and shifts between like compounds should be surer. On the molecules by which we chose the PAW files, r²SCAN's shifts differed on average from those of all-electron PySCF, whose whole core relaxes, by 0.29 eV for S (6%; 6 molecules; 0.05 eV in the final-state part alone), 0.05 eV for C (1%; 10 molecules; 0.03 eV in the final-state part alone), 0.05 eV for Zr (2%; 4 molecules; 0.05 eV in the final-state part alone) and 0.03 eV for O (2%; 8 molecules; 0.05 eV in the final-state part alone). In tests on a few insulators and semiconductors, a line moved by 0.03 eV on average and 0.16 at most with the holes twice as far apart, at the same coverage (21 holes, in PBEsol); by 0.03 eV on average and 0.10 at most with a thicker slab (9 holes, in PBEsol); by 0.01 eV on average and 0.08 at most with a finer k-mesh (15 holes, in PBEsol); by 0.03 eV on average and 0.13 at most with a cutoff of 600 eV and exact projectors (9 holes, in r²SCAN). Between our thin slabs of one compound, the distance of the substrate's own lines from each other varies by up to about 0.4 eV (0.7 in SrTiO₃). No shift of a surface species from a free molecule was checked against measurements, and such a one also has the error of the face's vacuum level. The lines are for this coverage, and include the field of the species in the other cells. In three PBEsol tests outside metals, a quarter of the coverage moved a line by 0.14 to 0.37 eV, or 14 to 27% of the species' change to the vacuum level. A line also depends on its structure: bonds 0.02 Å shorter moved one molecule's Hf 4f by 0.22 eV.", "substrate": {"about": "Its own lines are of a hole on one atom near the clean slab's middle, which is only 5 Å under its outermost atoms, moved by their initial-state shifts to the mean of that element's atoms there.", "binding_energy_eV": {"Zr 3d5/2": {"r²SCAN": 186.1, "HSE06": 186.12, "PBEsol": 185.78}, "O 1s": {"r²SCAN": 534.66, "HSE06": 534.63, "PBEsol": 534.83}}, "standard_deviation_of_those_atoms'_levels_in_r²SCAN_eV": {"Zr": 0.05, "O": 0.22}, "electronic_permittivity_in_the_slab's_middle_in_r²SCAN": 4.9, "change_of_the_vacuum_level_from_the_clean_face's_in_r²SCAN_eV": 0.14}, "lines": [{"line": "S 2p3/2", "atom": "S1", "which_is": "S in CH3S, bonded to C, and to Zr of the surface", "atoms_like_it_with_itself": 1, "bond_lengths_ang": {"C": [1.82], "surface Zr": [2.63]}, "hydrogen_bonds": ["accepted from O, 1.94 Å from the H"], "height_over_the_clean_face's_outermost_heavy_atom_ang": 1.4, "binding_energy_eV": {"r²SCAN": 166.0, "HSE06": 166.01, "PBEsol": 166.15}, "shifts": [{"from": "free MeSH's S bonded to H and C", "eV": {"r²SCAN": -3.46, "HSE06": -3.46, "PBEsol": -3.36}, "initial-state_part_in_r²SCAN_eV": -1.26, "final-state_part_in_r²SCAN_eV": -2.2}], "in_r²SCAN": {"bader_charge_without_and_with_the_hole_e": [-0.56, -0.29], "species'_gain_of_bader_electrons_with_the_hole": 0.31, "correction_for_the_hole's_images_already_included_eV": 2.6}}, {"line": "C 1s", "atom": "C2", "which_is": "C in CH3S, bonded to 3 H and S", "atoms_like_it_with_itself": 1, "bond_lengths_ang": {"H": [1.09, 1.09, 1.09], "S": [1.82]}, "height_over_the_clean_face's_outermost_heavy_atom_ang": 2.1, "binding_energy_eV": {"r²SCAN": 289.46, "HSE06": 289.45, "PBEsol": 289.45}, "shifts": [{"from": "free MeSH's C bonded to 3 H and S", "eV": {"r²SCAN": -2.14, "HSE06": -2.14, "PBEsol": -2.15}, "initial-state_part_in_r²SCAN_eV": -0.61, "final-state_part_in_r²SCAN_eV": -1.53}], "in_r²SCAN": {"bader_charge_without_and_with_the_hole_e": [-0.11, -1.12], "species'_gain_of_bader_electrons_with_the_hole": 0.19, "correction_for_the_hole's_images_already_included_eV": 2.72}}, {"line": "Zr 3d5/2", "atom": "Zr3", "which_is": "surface Zr bonded to 6 O, and to S of the species", "atoms_like_it_with_itself": 1, "bond_lengths_ang": {"O": [2.1, 2.14, 2.18, 2.22, 2.22, 2.27], "species S": [2.63]}, "height_over_the_clean_face's_outermost_heavy_atom_ang": -1.2, "binding_energy_eV": {"r²SCAN": 186.04, "HSE06": 186.06, "PBEsol": 185.72}, "shifts": [{"from": "the substrate's own line", "eV": {"r²SCAN": -0.07, "HSE06": -0.06, "PBEsol": -0.07}, "initial-state_part_in_r²SCAN_eV": 0.01, "final-state_part_in_r²SCAN_eV": -0.08}], "in_r²SCAN": {"bader_charge_without_and_with_the_hole_e": [2.61, 2.59], "correction_for_the_hole's_images_already_included_eV": 2.35}}, {"line": "O 1s", "atom": "O4", "which_is": "surface O bonded to 2 H and Zr", "atoms_like_it_with_itself": 1, "bond_lengths_ang": {"H": [0.96, 1.03], "Zr": [2.26]}, "hydrogen_bonds": ["donated to S, 1.94 Å from the H"], "height_over_the_clean_face's_outermost_heavy_atom_ang": 0.5, "binding_energy_eV": {"r²SCAN": 537.84, "HSE06": 537.83, "PBEsol": 537.77}, "shifts": [{"from": "the substrate's own line", "eV": {"r²SCAN": 3.18, "HSE06": 3.2, "PBEsol": 2.94}, "initial-state_part_in_r²SCAN_eV": 1.6, "final-state_part_in_r²SCAN_eV": 1.58}], "in_r²SCAN": {"bader_charge_without_and_with_the_hole_e": [-1.31, -0.84], "correction_for_the_hole's_images_already_included_eV": 2.49}}], "agreement_of_the_functionals": {"shifts_whose_sign_they_agree_on": 3, "shifts_whose_sign_they_disagree_on": 0, "other_shifts_within_0.1_eV_of_zero_in_one_or_more": 1, "their_mean_span": "0.10 eV, or 4% of the shifts' mean size"}, "clean_face's_top_atoms'_binding_energies_in_r²SCAN_eV": ["O bonded to H and 2 Zr, 0.0 Å deep: 535.68", "O bonded to H and 2 Zr, 0.3 Å deep: 536.22", "Zr bonded to 7 O, 1.2 Å deep: 186.55", "O bonded to 3 Zr, 1.2 Å deep: 534.07", "Zr bonded to 6 O, 1.7 Å deep: 185.88", "O bonded to 4 Zr, 2.6 Å deep: 534.58", "Zr bonded to 7 O, 2.0 Å deep: 186.24", "O bonded to 3 Zr, 1.8 Å deep: 534.34", "O bonded to 3 Zr, 2.8 Å deep: 534.17"], "structure": {"about": "In Å, with z along the outward normal. The atoms with lines are numbered, and the rest of the species and the slab's nearest atoms follow.", "cell_ang": [[11.97, 0.0, 0.0], [-4.981, 11.115, 0.0], [0.0, 0.0, 23.0]], "atoms": ["S1 0.00 0.00 0.00", "C2 0.60 -1.56 0.72", "Zr3 0.61 -0.04 -2.56", "O4 -2.45 -1.45 -0.84", "H 0.52 -2.37 0.00", "H 1.64 -1.47 1.03", "H 0.00 -1.80 1.60", "H -3.23 -1.01 -0.50", "H -1.63 -0.92 -0.49", "O 1.64 -0.87 -4.19", "O 2.04 1.56 -2.60", "O -0.49 1.82 -2.28", "O -1.17 -0.02 -3.88", "O 2.36 -1.10 -1.70", "Zr -2.40 -1.62 -3.10", "O -0.39 -2.07 -2.45", "H 2.78 -0.64 -0.97", "O -4.37 -2.20 -2.69", "H -3.55 -4.13 -1.11", "O -3.53 0.21 -2.98", "Zr 0.78 3.33 -3.00", "Zr 3.40 -1.88 -3.39", "Zr 0.11 -4.04 -3.00", "H 3.70 -3.44 -0.98", "Zr -2.30 1.83 -3.33"]}, "run_times": ["the ground state of a slab in VASP, in PBEsol and then r²SCAN and then HSE06, with its answer to a field (132 atoms): 3,194 s on 16 vCPUs (AMD EPYC).", "a core hole of a slab in VASP, in PBEsol and then r²SCAN and then HSE06, 4 runs (132 atoms): 2,147 to 3,033 s each on 16 vCPUs (AMD EPYC)."]}